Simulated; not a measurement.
{"formula": "CoPtS4", "space_group": "P2/m", "property": "orbital make-up of the electronic states", "method": {"name": "r²SCAN+rVV10, with Löwdin's projections of the states", "program": "our DFT code", "known_error": "In our tests on 61 crystals, our DFT code and VASP agreed within 0.05 eV on a centre and 1 point on a share nine times in ten, but another choice of orbitals often changes a share by 10 to 60% of itself, and typically moves a centre by 0.1 eV, or by 0.3 for an early metal's d and 0.7 for a metal's p."}, "notes": ["Our DFT code projects the states on free atoms' orbitals, made orthogonal by Löwdin's method, and our own script averages over energy, so counts and shares are approximate.", "A shell's centre is the mean energy of the middle 80% of its filled states, over all its element's atoms, and its marks are the means around their 10% and 90% points. Its count includes its share of the bonds, so a formally empty shell has one too.", "Energies are from the Fermi level, and states are counted down to −12 eV, or −17 for S 3p. A shell may have gaps between its marks, so its centre is a mean and needn't be a level. Weight in a distant band can pull a mark far out, and the centre too.", "Densities of states are of both spins, and are converged to about 5%, except beside narrow peaks and in dips. Those at the Fermi level are averaged over about 0.1 eV, so beside a steep edge they take in its tail.", "The rest of the states lies in shells that aren't named, such as most elements' outer s, or in no orbital, as between the atoms. Most metals' empty p shells aren't projected on, so their neighbours' counts and shares take in part of that weight.", "These states are calculated without spin–orbit coupling, which would split Pt 5d."], "values": {"filled_shells": {"Co 3d": {"electrons_per_atom": 7.6, "centre_eV": -1.8, "lower_mark_eV": -4.3, "upper_mark_eV": -0.6}, "Pt 5d": {"electrons_per_atom": 8.2, "centre_eV": -4.22, "lower_mark_eV": -6.4, "upper_mark_eV": -1.7}, "S 3p": {"electrons_per_atom": 4.4, "centre_eV": -3.67, "lower_mark_eV": -6.5, "upper_mark_eV": -0.8}}, "states_at_the_fermi_level_per_eV_per_atom": 0.24, "mean_states_per_eV_per_atom_in_ranges_from_the_fermi_level": {"−1.5 to 0 eV": 0.95, "−0.3 to 0 eV": 0.29, "0 to 0.3 eV": 0.23, "0 to 1.5 eV": 0.18}, "shares_at_the_fermi_level_percent": {"S 3p": 60, "Co 3d": 29, "Pt 5d": 7, "the rest": 5}, "states_at_the_fermi_level_per_eV_per_atom_of_its_element": {"Co 3d": 0.42, "Pt 5d": 0.1, "S 3p": 0.22}}, "structure": {"cell": {"a": 4.75, "b": 3.446, "c": 5.982, "beta": 90.49}, "sites": [["Co", "1a", 0, 0, 0], ["Pt", "1f", 0, 0.5, 0.5], ["S", "2m", 0.2534, 0, 0.319], ["S", "2n", 0.2416, 0.5, 0.8504]], "relaxed_in": "r²SCAN+rVV10", "starting_structure": "a calculated one from the Alexandria database"}, "ground_state": {"method": "r²SCAN+rVV10", "program": "our DFT code", "energy_above_hull_meV_per_atom": 69, "magnetic_order": "none"}, "notes_on_the_results": {"notes": ["Within 1.5 eV of the Fermi level the density of states, per eV and atom and averaged over about 0.1 eV, is highest (1.32) at −1.35 eV. Within 1.5 eV of the Fermi level it is lowest (0.012) at +1.10 eV."]}, "run_times": {"this_property": ["Our DFT code, r²SCAN+rVV10 single point with density of states (6 atoms, 480 k-points, 2,926-point k-mesh for the density of states): 21 s on 16 vCPUs (AMD EPYC)."]}}